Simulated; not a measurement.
{"formula": "HfTiO4", "space_group": "P-1", "property": "vacancy", "of": {"defect": "Hf vacancy", "charge": 0}, "method": {"name": "r²SCAN supercell, relaxed in a fixed cell", "program": "dft", "known_error": "In 25 pure metals the vacancy's energy was 0.3 eV from the measured one on average and up to 1.1 eV off, and five vacancies other than O's in compounds with a gap were 0.2 to 1.1 eV too low; no alloy or metallic compound was checked, and of magnetic compounds only two oxides, whose O vacancies were 0.3 and 0.9 eV too high."}, "notes": ["Those differ slightly, which adds to the error of any difference between the runs, and can by itself fail a check.", "It is in a supercell of 96 atoms that repeats every 10.7 Å.", "In the compound the chemical potential of Hf is at most its element's, and wherever it is lower, the vacancy costs less by as much.", "Only the neutral defect was calculated, though in a crystal with a gap a charged one may cost less.", "The values leave out spin–orbit coupling.", "The remaining notes are on the crystal's structure and ground state.", "In a wide-gap oxide of Ti, V, Nb, Ta, Mo or W, the gap in r²SCAN is typically 0 to 15% below the measured edge of absorption, by our tests."], "caution": "Some of these results are doubtful; see the notes after them.", "values": {"formation_energy_with_its_atom_put_in_its_element_eV": 15.28, "the_same_with_no_atom_moved_eV": 19.04, "element_as": "hcp Hf (space group P6_3/mmc)", "change_of_net_moment_muB": 2.0}, "structure": {"cell": {"a": 4.88, "b": 5.021, "c": 5.354, "alpha": 94.65, "beta": 92.22, "gamma": 94.22}, "sites": [["Hf", "2i", 0.0248, 0.2801, 0.2184], ["Ti", "2i", 0.473, 0.2427, 0.6911], ["O", "2i", 0.218, 0.0831, 0.8826], ["O", "2i", 0.2474, 0.5915, 0.0779], ["O", "2i", 0.2557, 0.524, 0.5628], ["O", "2i", 0.291, 0.0434, 0.3849]], "relaxed_in": "r²SCAN", "starting_structure": "an ordered model of a disordered alloy, made by putting other elements into a structure from the Materials Project or the Crystallography Open Database and relaxing it with the learned potential PET-OMat"}, "ground_state": {"method": "r²SCAN", "program": "dft", "energy_above_hull_meV_per_atom": 16, "magnetic_order": "none"}, "notes_on_the_results": {"notes": ["Relaxing moves the nearest atoms: 7 O by between 1.24 Å inwards and 0.26 Å outwards. That counts only the distance from the site, and the whole move is up to 1.72 Å. The distances that shorten by 0.4 Å or more, to under 3.6 Å, are 1 O–Ti from 2.27 to 1.85 Å, 1 O–O from 2.82 to 1.21 Å, 1 O–Ti from 2.91 to 2.33 Å, 1 Hf–O from 3.72 to 3.26 Å, 1 O–Ti from 3.89 to 3.24 Å, 1 O–Ti from 4.52 to 3.48 Å and 6 more, which may include new bonds.", "The crystal's gap in r²SCAN is 3.64 eV, and the vacancy leaves 2.0 empty states in it, about 1.8 eV above the valence band. Further empty levels lie down to about 0.2 eV under the conduction band.", "Many real oxides, nitrides and halides trap a hole on one or two anions beside a cation's vacancy, and a functional without exact exchange tends to spread it. So such a vacancy's empty levels may lie much deeper in the gap, and nothing here shows that it is a shallow acceptor.", "One Hf lies 7.3 Å away, about as far as the supercell reaches, yet its bond to one O, which is 6.0 Å from the defect, goes from 2.20 to 2.32 Å. So the distortion may be that of the defect and its copies together, and a lone one's may differ. A learned potential (PET-OMat) gave DFT its first guess. It also pushed the atoms around this vacancy to look for other minima, and found 15 low ones, of which DFT took the 13 lowest. One of those led DFT to the form that counts. Such a search can miss a still lower one. Six further starting structures for DFT had a new bond or two between the vacancy's anions. Those gave no clearly lower form. Also relaxed: the same site from another pushed guess, 0.33 eV higher (its largest move is O's 1.95 Å, its shortest new contact is O–O at 1.43 Å and its highest filled level lies about 0.8 eV above the valence band); the same site from another pushed guess, 0.43 eV higher (its largest move is O's 1.79 Å, its shortest new contact is O–O at 1.41 Å and its highest filled level lies about 0.5 eV above the valence band); the same site from another pushed guess, 0.64 eV higher (its largest move is O's 2.26 Å, its shortest new contact is O–O at 1.43 Å and its highest filled level lies about 0.9 eV above the valence band); the same site from another pushed guess, 0.77 eV higher; the same site from another pushed guess, 0.84 eV higher; the same site from another pushed guess, 1.14 eV higher; the same site from another pushed guess, 1.25 eV higher; the same site from another pushed guess, 1.42 eV higher; the same site from another pushed guess, 1.46 eV higher; the same site from a starting structure with bonded anions, 1.48 eV higher; the same site from the undistorted crystal, 1.57 eV higher; the same site from another pushed guess, 1.75 eV higher; and 5 more."]}, "run_times": {"this_property": ["The learned potential PET-OMat, relaxations of a supercell with a vacancy (95 atoms, 1 defect position): 1.9 min on 16 vCPUs (Intel Xeon).", "r²SCAN relaxation in a fixed cell, 28 runs (8 k-points): from 76 s (96 atoms, 6 steps) to 6.8 min (95 atoms, spin-polarised, 15 steps) on 16 vCPUs, summing to 94 min.", "r²SCAN single point, 43 runs (95 atoms, spin-polarised): from 60 s (8 k-points) to 4.0 min (3×3×3 k-mesh) on 16 vCPUs, summing to 65 min.", "r²SCAN single point, 2 runs (12 atoms): 7 s (64 k-points) and 13 s (216 k-points) on 4 vCPUs (Intel Xeon 6975P-C).", "r²SCAN single point, 7 runs (95 atoms, 8 k-points, spin-polarised): 3.2 to 6.0 min each on 16 vCPUs (AMD EPYC), summing to 33 min.", "Together these used 52 vCPU-hours.", "Its runs, timed or not, include those on the perfect crystal, but not any shared ones behind its element's energy."]}}